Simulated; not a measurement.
{"formula": "FeCuSb", "space_group": "C2/m", "property": "magnetocrystalline anisotropy and orbital moments", "method": {"name": "r²SCAN with spin–orbit coupling, in the projected form, by second variation, summed by tetrahedra", "program": "dft", "known_error": "On 20 ferromagnetic metals in our tests, given their measured structures and orders, it had the measured easy direction for 16 and the anisotropy constant within a factor of two for 10, but another order can reverse its sign. r²SCAN has no unique form for spins that can tilt. On 60 random magnets with small cells, in the DFT code but with smearing, older PAW data and coarser k-meshes, the spin–orbit part in its multicollinear form, which we trust less, differed from the projected form's by a median of 21%, and had the other sign for 6. In the projected form, second variation came within 10% of self-consistent runs for 56 of the 58 of those that had both."}, "notes": ["An element's sites are numbered as they come in the structure.", "The remaining notes are on the crystal's structure and ground state.", "r²SCAN puts the magnetic metals Cr, Fe and Co too low in energy beside many of their compounds, so one that has been made can seem unstable, most of all where that element is among its competing phases.", "r²SCAN can give a metal moments that are too large, or that the real one lacks, and can choose the wrong order."], "caution": "The crystal's structure or ground state is in some doubt; see the notes after the results.", "values": {"anisotropy_constant_MJ_per_m3": 0.72, "anisotropy_energy_meV_per_magnetic_atom": 0.22, "easy_axis": "[1 0 −0.31]", "hard_axis": "[0.61 0 1]", "direction_is_clear_of_the_k_point_error": true, "orbital_moments_μB": {"spins along [1 0 −0.31]": {"Fe": 0.09, "Cu1": 0.002, "Sb": 0.003}, "spins along b": {"Fe": 0.083, "Cu1": 0.003, "Sb": 0.001}}}, "structure": {"cell": {"a": 7.407, "b": 3.97, "c": 7.289, "beta": 112.43}, "sites": [["Fe", "4i", 0.1417, 0, 0.3949], ["Cu", "2a", 0, 0, 0], ["Cu", "2d", 0, 0.5, 0.5], ["Sb", "4i", 0.2475, 0, 0.7867]], "relaxed_in": "r²SCAN", "starting_structure": "a calculated one from the Alexandria database"}, "ground_state": {"method": "r²SCAN", "program": "dft", "energy_above_hull_meV_per_atom": 113, "magnetic_order": "antiferromagnetic"}, "notes_on_the_results": {"notes": ["In the calculated order, spins are parallel out to 2.64 Å, and opposed in all of the Fe–Fe pairs at 3.03 Å and in none at 3.97 Å. The real crystal's pattern can be another.", "Spin–orbit coupling is added to the collinear state by second variation. In r²SCAN the spin moments within atomic spheres are Fe ±2.68, Cu1 ±0.04 μB.", "The easiest direction is [1 0 −0.31]. Spins along b cost 0.223 meV per magnetic atom more, and along [0.61 0 1], the hardest, 0.233. The barrier between the first two is K = 0.72 MJ/m³, to within about 0.05 from the k-points and how they are summed.", "In meV per magnetic atom, the energy along b less that along [1 0 −0.31] is made of +0.298 from spin–orbit coupling in second variation with smearing, +0.000 from removing the smearing and −0.075 from the dipolar fields between the atoms (without a sample's shape). Half the change in each element's spin–orbit energy is Fe +0.162, Cu −0.038, Sb +0.169. That splits what two elements cause together equally between them, and would add up to the first part if second order were exact.", "Orbital moments are means over a site's atoms, projected on orthogonalised (Löwdin) atomic orbitals, in second variation, and positive where parallel to the atom's spin.", "The dipolar part is summed over the spin density of the run without spin–orbit coupling. It leaves out each atom's field on itself, taking an atom to be all the points that lie nearest to it. With touching spheres as the atoms, it would be −0.073 meV per magnetic atom, in place of −0.075.", "In its projected form, r²SCAN sees the spin density only along the direction that is being tested, so a tilt of the spins away from that direction has no exchange field.", "The finest k-mesh has 1,800 points. The directions' energies are summed on it by tetrahedra, which have no smearing but converge more slowly with the k-mesh. The density, the spin and orbital moments and the elements' shares have a Gaussian smearing of 0.1 eV. The PAW data and the cutoff, of 561 eV, are the defaults of the DFT code.", "The anisotropy is for 0 K, and includes the dipolar energy. We haven't tested the orbital moments against measurements. The anisotropy belongs to the distorted crystal, and can be quite different in space group R-3m, with which the relaxation began.", "The remaining notes are on the crystal's structure and ground state.", "The crystal's relaxation began in space group R-3m with 6 atoms in the primitive cell, and didn't keep that symmetry.", "Against the structure on which the magnetic orders were first compared, the lowest one's relaxation strains the crystal by up to 4.9% and shifts atoms by up to 0.11 Å."]}, "run_times": {"this_property": ["r²SCAN single point (12 atoms, 225 k-points, spin-polarised): 80 s on 8 vCPUs (Intel Xeon).", "NumPy and SciPy, dipolar sum over the spin density: 10 s on 8 vCPUs (Intel Xeon).", "r²SCAN single point with force-theorem magnetic anisotropy, continued from the converged state (12 atoms, 225 k-points, 1,800-point k-mesh for the non-self-consistent bands, spin-polarised): 28 min on 8 vCPUs (Intel Xeon).", "Together these used 4.0 vCPU-hours."]}}